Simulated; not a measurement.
{"formula": "Li3Mg2US6", "space_group": "C2/m", "property": "magnetic ground state among collinear orders", "method": {"name": "r²SCAN", "program": "dft", "known_error": "On compounds of Ce, Yb and the actinides in our tests, it told rightly whether a magnet has a net moment or is an antiferromagnet in 29 of 41, and gave moments to 30 of 43 that have no magnetic order. Its competing phases and elements may have used any of our builds. Put on one zero, their energies agreed within 0.13 meV per atom in nine of ten, but about one magnetic run in fifty ended in another state."}, "notes": ["The moments are spins alone, and a site's is that within a sphere whose radius is about 0.4 of its atom's shortest bond.", "A label such as S1 counts that element's sites, in the structure's order.", "The values with spin–orbit coupling rest on a further run, with no atom moved and the spins started along c. All the others leave it out. A small change in an actinide's spin doesn't show that the coupling matters little.", "A partly filled 5f shell has several states in r²SCAN, and a calculation can end in one that is up to 0.1 eV per atom above the lowest, with another gap and another ranking of the magnetic orders.", "The moments on uranium are the spins alone, without the orbital moment, which opposes the spin and is usually as large or larger. The real moments on uranium, and their order, may be quite different, or they may vanish.", "r²SCAN puts the filled 5f levels of uranium too high and the empty ones too low, so the real gap may be much wider than r²SCAN's.", "With spin–orbit coupling a gap in r²SCAN is usually too narrow, so it needn't be nearer the real one than the gap without."], "caution": "Some of these results are doubtful; see the notes after them.", "structure": {"cell": {"a": 6.458, "b": 11.184, "c": 6.493, "beta": 109.34}, "sites": [["Li", "2a", 0, 0, 0], ["Li", "4g", 0, 0.3348, 0], ["Mg", "4h", 0, 0.1669, 0.5], ["U", "2d", 0, 0.5, 0.5], ["S", "4i", 0.247, 0, 0.7416], ["S", "8j", 0.2474, 0.3333, 0.7436]], "relaxed_in": "r²SCAN", "starting_structure": "a calculated one from the Alexandria database"}, "values": {"magnetic_order": "antiferromagnetic", "kind_of_order_is_decided_in_this_method": true, "net_moment_μB_per_formula_unit": 0.0, "site_moments_μB": {"U": [1.19, -1.19], "S1": [0.04, -0.04], "S2": [0.04, -0.04]}, "with_spin_orbit": {"sizes_of_spin_moments_μB": {"U": 1.09}}, "without_it_on_the_same_k_points": {"sizes_of_spin_moments_μB": {"U": 1.19}}, "list_of_orders": [{"order": "the ground state's order (spins opposed in none of the U–U pairs at 6.46 Å, all at 6.49 Å and all at 7.49 Å)", "energy_meV_per_magnetic_atom": -1.0}, {"order": "spins opposed in 2/3 of the U–U pairs at 6.46 Å, none at 6.49 Å and all at 7.49 Å", "energy_meV_per_magnetic_atom": -0.7}, {"order": "spins opposed in 2/3 of the U–U pairs at 6.46 Å, all at 6.49 Å and all at 7.49 Å", "energy_meV_per_magnetic_atom": -0.3}, {"order": "spins opposed in 2/3 of the U–U pairs at 6.46 Å, none at 6.49 Å and none at 7.49 Å", "energy_meV_per_magnetic_atom": 0.0}, {"order": "parallel spins", "energy_meV_per_magnetic_atom": 0}]}, "ground_state": {"method": "r²SCAN", "program": "dft", "energy_above_hull_meV_per_atom": 0}, "notes_on_the_results": {"notes": ["By their coarse meshes of k-points, the list's energies can be several meV off.", "Spins are parallel out to 6.46 Å, and opposed in all of the U–U pairs at 6.49 Å and in all at 7.49 Å. The spins form alternating (001) layers, 6.1 Å apart. With its spins parallel, the net moment is 1.00 μB per formula unit, which counts the spin outside the spheres too.", "This is the lowest state found from seven collinear starts. The list's distances and energies, per U, are from rougher runs with fewer k-points, on the structure relaxed from parallel spins. With the full k-points, and relaxed only where that promised a gain, this state lies 0.8 meV per U below parallel spins. Relaxing this order promised next to no gain, so its structure is the one to which the parallel start relaxed. The list leaves out further states, from +0.1 up."]}}